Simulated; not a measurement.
{"material": "amorphous La₀.₈Al₀.₂O₀.₉₁N₀.₃₉ on monolayer WS₂", "family": "amorphous insulators on monolayer channels", "design": {"channel": "WS2", "host": "La", "guest": "Al", "share": 0.2, "nitrogen": 0.3}, "what": "one cell of amorphous La₀.₈Al₀.₂O₀.₉₁N₀.₃₉", "formula": "Al8La32N16O36", "method": "Quenched from the melt with the learned potential PET-MAD, which also gave the vibrations, and relaxed with its cell in r²SCAN (our DFT code). The gap with vibrations is from one snapshot, so its difference from the gap at rest is noisy. A gap is at Γ. It passes over one filled level for every 20 anions, and up to as many empty ones that are spread over fewer than ten atoms. The optical permittivity is from r²SCAN in VASP.", "check_against_measurements": {"summary": "This method failed its check, against 20 barriers for holes by photoemission on MoS₂ and WS₂ of one or more layers. A change of insulator was 1.31 eV off (root mean square), where 0.5 was allowed and predicting no change gives 1.28. The values were 1.0 eV off, and the worst, one each of TiO₂ and ZnO, 2.5 eV. Three changes of channel on silica were 0.95 eV off, against 0.57. Six conduction edges by internal photoemission were from 0.4 eV too low to 1.4 eV too high. These figures are from before hydrogen was tethered to the anions in the melt. The channel's gap, which the barrier for electrons subtracts, is unchecked, as are the density, the permittivity and the bonds.", "properties": {}}, "caveats": ["By our own rule, a cell is partly crystallised if its cations' strongest Bragg peak is over half a perfect crystal's. Glassy ones have 0.15 to 0.4 of it, and some lie between.", "The hybrid's gaps of these glasses can miss those of real films by about 2 eV either way. Silica's is 9.9 eV against a measured 8.9 (Afanas'ev and Stesmans, 2000)."], "quench_ps": 13.8, "partly_crystallised": false, "density_g_cm3": 5.588, "optical_permittivity_zz": 4.757, "gap_ev": {"r2scan": 2.169, "hse06": 2.93, "dielectric_dependent_pbe0": 3.374, "dielectric_dependent_pbe0_with_vibrations": 3.321}, "cations": {"Al": {"anions_around": 4.0, "median_bond_angstrom": 1.822}, "La": {"anions_around": 5.875, "median_bond_angstrom": 2.481}}, "largest_force_left_ev_angstrom": 0.053, "structure_from_learned_potential": {"lattice_angstrom": [[11.74, 0.0, 0.0], [0.0, 11.74, 0.0], [0.0, 0.0, 11.74]], "sites_fractional": [["La", 0.1171, 0.7687, 0.9356], ["Al", 0.6799, 0.406, 0.737], ["La", 0.9431, 0.5455, 0.1088], ["N", 0.0734, 0.0785, 0.6473], ["La", 0.3686, 0.4849, 0.7201], ["La", 0.9597, 0.0198, 0.0395], ["N", 0.1186, 0.3886, 0.0653], ["O", 0.4583, 0.5342, 0.0706], ["La", 0.2284, 0.9356, 0.6736], ["La", 0.5387, 0.1454, 0.8587], ["La", 0.7645, 0.8988, 0.8521], ["La", 0.3358, 0.3864, 0.0704], ["N", 0.2978, 0.8092, 0.0444], ["N", 0.0321, 0.5925, 0.9303], ["La", 0.4055, 0.1791, 0.5868], ["La", 0.8783, 0.857, 0.5298], ["O", 0.3665, 0.8244, 0.4816], ["Al", 0.8556, 0.8079, 0.1683], ["N", 0.7281, 0.0981, 0.9263], ["O", 0.7915, 0.4293, 0.0488], ["O", 0.0773, 0.849, 0.4656], ["O", 0.2729, 0.3077, 0.2469], ["Al", 0.9774, 0.0315, 0.7596], ["La", 0.1741, 0.2143, 0.9026], ["N", 0.2652, 0.9727, 0.2767], ["La", 0.0743, 0.2673, 0.2039], ["Al", 0.6784, 0.0521, 0.0643], ["O", 0.9838, 0.1358, 0.8693], ["N", 0.6158, 0.8288, 0.7565], ["La", 0.7631, 0.1648, 0.5865], ["O", 0.9297, 0.4174, 0.2677], ["Al", 0.1129, 0.4583, 0.9235], ["La", 0.0713, 0.2954, 0.6489], ["O", 0.2601, 0.4332, 0.8853], ["La", 0.6843, 0.9824, 0.331], ["O", 0.4867, 0.6181, 0.7999], ["N", 0.0313, 0.3664, 0.8255], ["La", 0.9279, 0.5465, 0.7572], ["O", 0.9502, 0.7152, 0.65], ["O", 0.0487, 0.4919, 0.5724], ["O", 0.1407, 0.1057, 0.0608], ["N", 0.7572, 0.9158, 0.0988], ["La", 0.0838, 0.0673, 0.4469], ["La", 0.4345, 0.7983, 0.8653], ["O", 0.6504, 0.1281, 0.1915], ["O", 0.8437, 0.996, 0.6958], ["N", 0.4994, 0.038, 0.4069], ["O", 0.27, 0.6655, 0.3188], ["O", 0.6317, 0.3367, 0.8622], ["La", 0.413, 0.6922, 0.1685], ["O", 0.4979, 0.6248, 0.376], ["La", 0.4513, 0.1996, 0.2781], ["La", 0.6329, 0.5452, 0.9696], ["O", 0.2635, 0.3187, 0.6375], ["O", 0.5709, 0.7386, 0.0099], ["O", 0.3662, 0.2011, 0.9891], ["O", 0.8359, 0.8252, 0.3197], ["O", 0.7903, 0.669, 0.1534], ["O", 0.6773, 0.8226, 0.4956], ["Al", 0.3686, 0.6745, 0.4393], ["La", 0.6303, 0.6525, 0.6578], ["O", 0.2761, 0.0417, 0.509], ["O", 0.2258, 0.7489, 0.7518], ["La", 0.1431, 0.8141, 0.2716], ["La", 0.8903, 0.434, 0.4571], ["Al", 0.6115, 0.8522, 0.0935], ["La", 0.2483, 0.4038, 0.4315], ["N", 0.0038, 0.818, 0.1182], ["La", 0.3216, 0.0038, 0.0855], ["O", 0.8526, 0.0431, 0.446], ["O", 0.5647, 0.435, 0.6428], ["O", 0.5405, 0.979, 0.0363], ["La", 0.569, 0.4303, 0.4373], ["O", 0.0746, 0.2671, 0.4328], ["O", 0.5678, 0.8233, 0.2328], ["La", 0.6871, 0.6881, 0.3368], ["N", 0.5895, 0.1258, 0.661], ["O", 0.5673, 0.3569, 0.246], ["N", 0.4179, 0.3059, 0.4405], ["La", 0.7533, 0.3039, 0.2123], ["N", 0.7319, 0.5475, 0.7889], ["Al", 0.3586, 0.9617, 0.4034], ["N", 0.3861, 0.9934, 0.7652], ["N", 0.3153, 0.5706, 0.5437], ["La", 0.5381, 0.935, 0.6059], ["O", 0.7431, 0.5603, 0.4781], ["O", 0.9959, 0.9137, 0.8554], ["La", 0.1372, 0.6771, 0.5815], ["O", 0.7443, 0.3044, 0.4245], ["O", 0.9003, 0.1964, 0.113], ["La", 0.8421, 0.2774, 0.9144], ["O", 0.8101, 0.3386, 0.6842]]}, "structure_after_r2scan": {"lattice_angstrom": [[11.129, 0.171, 0.231], [0.171, 12.109, 0.033], [0.231, 0.033, 12.049]], "sites_fractional": [["La", 0.1239, 0.7781, 0.9438], ["Al", 0.698, 0.4048, 0.7308], ["La", 0.9433, 0.5386, 0.1195], ["N", 0.0707, 0.0843, 0.6376], ["La", 0.3772, 0.4825, 0.7208], ["La", 0.9596, 0.0348, 0.026], ["N", 0.1263, 0.3869, 0.0698], ["O", 0.4668, 0.55, 0.0702], ["La", 0.1973, 0.907, 0.6633], ["La", 0.5489, 0.1627, 0.8624], ["La", 0.7594, 0.9048, 0.8517], ["La", 0.3617, 0.3875, 0.0874], ["N", 0.3105, 0.8121, 0.0365], ["N", 0.0478, 0.6031, 0.9556], ["La", 0.3735, 0.1613, 0.6021], ["La", 0.8672, 0.8653, 0.5447], ["O", 0.3718, 0.8107, 0.4707], ["Al", 0.8705, 0.8211, 0.1647], ["N", 0.7343, 0.1081, 0.9379], ["O", 0.7814, 0.4374, 0.0578], ["O", 0.0712, 0.8504, 0.4839], ["O", 0.2702, 0.308, 0.254], ["Al", 0.9728, 0.0488, 0.7556], ["La", 0.1953, 0.2368, 0.9061], ["N", 0.263, 0.9663, 0.2801], ["La", 0.0747, 0.2636, 0.1993], ["Al", 0.6734, 0.0562, 0.0703], ["O", 0.9936, 0.1574, 0.8514], ["N", 0.6427, 0.8249, 0.7337], ["La", 0.7426, 0.1646, 0.5783], ["O", 0.9256, 0.4091, 0.2731], ["Al", 0.1302, 0.4694, 0.9389], ["La", 0.0572, 0.2928, 0.6701], ["O", 0.2858, 0.4444, 0.9019], ["La", 0.6931, 0.9806, 0.3259], ["O", 0.4967, 0.6151, 0.7957], ["N", 0.0406, 0.3912, 0.8371], ["La", 0.9647, 0.5694, 0.7697], ["O", 0.896, 0.687, 0.6133], ["O", 0.0537, 0.4756, 0.5732], ["O", 0.1441, 0.1126, 0.0598], ["N", 0.7622, 0.9285, 0.1116], ["La", 0.0762, 0.0767, 0.4512], ["La", 0.4514, 0.793, 0.864], ["O", 0.6388, 0.1307, 0.1942], ["O", 0.8348, 0.0108, 0.6987], ["N", 0.5032, 0.0249, 0.4069], ["O", 0.243, 0.6691, 0.3342], ["O", 0.6412, 0.3377, 0.8528], ["La", 0.3991, 0.6947, 0.1738], ["O", 0.4937, 0.6189, 0.3519], ["La", 0.4409, 0.1901, 0.3002], ["La", 0.641, 0.5586, 0.9548], ["O", 0.2691, 0.2847, 0.7181], ["O", 0.6271, 0.7581, 0.9788], ["O", 0.3839, 0.2125, 0.9959], ["O", 0.8699, 0.83, 0.3141], ["O", 0.8089, 0.6864, 0.1566], ["O", 0.6785, 0.822, 0.4786], ["Al", 0.3674, 0.6678, 0.4331], ["La", 0.6704, 0.6473, 0.6485], ["O", 0.2719, 0.0174, 0.5104], ["O", 0.1493, 0.7157, 0.7228], ["La", 0.1177, 0.8281, 0.2851], ["La", 0.8812, 0.4197, 0.4635], ["Al", 0.6224, 0.8523, 0.0878], ["La", 0.2303, 0.4025, 0.4261], ["N", 0.021, 0.8496, 0.1075], ["La", 0.3208, 0.9974, 0.0916], ["O", 0.8444, 0.0449, 0.4453], ["O", 0.5803, 0.4378, 0.6402], ["O", 0.5432, 0.9754, 0.0325], ["La", 0.5454, 0.4356, 0.4404], ["O", 0.0678, 0.2696, 0.4494], ["O", 0.5599, 0.8095, 0.2146], ["La", 0.6918, 0.6949, 0.333], ["N", 0.5675, 0.1212, 0.6701], ["O", 0.5366, 0.3558, 0.248], ["N", 0.3922, 0.2951, 0.4627], ["La", 0.7377, 0.3074, 0.2155], ["N", 0.7602, 0.5337, 0.784], ["Al", 0.3596, 0.9467, 0.4023], ["N", 0.3696, 0.933, 0.7499], ["N", 0.3272, 0.5586, 0.5353], ["La", 0.5283, 0.9272, 0.6055], ["O", 0.7266, 0.5506, 0.4549], ["O", 0.0019, 0.9296, 0.8422], ["La", 0.1223, 0.6588, 0.5495], ["O", 0.7249, 0.3031, 0.4198], ["O", 0.8957, 0.2086, 0.1084], ["La", 0.8472, 0.2936, 0.924], ["O", 0.8215, 0.3235, 0.6661]]}, "run_times": ["r²SCAN and HSE06 on the channel in our DFT code, 2 runs (3 to 12 atoms): 22 to 28 s each on 16 vCPUs (AMD EPYC, Intel Xeon).", "melt, quench and vibrations of the glass with PET-MAD, 6 runs (92 atoms): 1,746 to 2,002 s each on 4 vCPUs (AMD EPYC).", "r²SCAN relaxation of the glass in our DFT code, 6 runs (92 atoms): 247 to 709 s each on 16 vCPUs (AMD EPYC, Intel Xeon).", "levels of the glass in our DFT code, once with HSE06 and twice with dielectric-dependent PBE0, 6 runs (92 atoms): 242 to 425 s each on 16 vCPUs (AMD EPYC).", "melt and quench of the film with PET-MAD, 16 runs (115 atoms): 1,530 to 2,993 s each on 4 vCPUs (AMD EPYC).", "relaxation of the sheet on the film with PET-MAD and D3, 16 runs (151 atoms): 333 to 704 s each on 4 vCPUs (AMD EPYC).", "r²SCAN+rVV10 relaxation of the stack in our DFT code, 16 runs (151 atoms): 85 to 222 s each on 16 vCPUs (AMD EPYC)."]}